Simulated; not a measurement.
{"formula": "La11V4O26", "space_group": "P-1", "property": "band gap", "method": {"name": "HSE06, without phonons or spin–orbit coupling", "program": "dft", "known_error": "In our tests on seven magnetic oxides of Ti or V, HSE06's gap was 0.9 to 2.2 eV wider than the measured one."}, "notes": ["Those differ slightly, which adds to the error of any difference between the runs, and can by itself fail a check.", "The least direct gap is taken within one spin.", "HSE06's band edges were sought on its k-mesh, at points where the ground state's bands lie at or near their edges, and where its own levels pointed to a narrower gap. So a place that symmetry doesn't fix is usually taken from those bands, and is only rough.", "HSE06 can hold up moments and open a false gap in a compound that is really a metal, as many with one d electron or a mixed valence are.", "Coordinates of k are in the reciprocal axes of the conventional cell.", "The remaining notes are on the crystal's structure and ground state.", "r²SCAN+U can choose the wrong magnetic order, or give one to a crystal that really has none.", "A U can give moments to a compound with one d electron that really has none, as it does the metal SrVO₃, and VO₂, whose ions really pair."], "caution": "The crystal's structure or ground state is in some doubt; see the notes after the results.", "values": {"band_gap_eV": 0.11, "gap_type": "indirect", "valence_top_at": "zone-boundary point k = (0.5, 0.5, 0)", "conduction_bottom_at": "zone-boundary point k = (0, 0, 0.5)", "least_direct_gap_eV": 0.17, "least_direct_gap_at": "near k = (0.3, 0.32, −0.34)", "sizes_of_the_largest_moments_within_atomic_spheres_μB": {"V": 0.38}}, "structure": {"cell": {"a": 7.085, "b": 10.19, "c": 10.285, "alpha": 77.72, "beta": 71.59, "gamma": 69.95}, "sites": [["La", "1a", 0, 0, 0], ["La", "2i", 0.0885, 0.6545, 0.8397], ["La", "2i", 0.2199, 0.0156, 0.5951], ["La", "2i", 0.3238, 0.3635, 0.3412], ["La", "2i", 0.3766, 0.0291, 0.1934], ["La", "2i", 0.48, 0.6694, 0.0464], ["V", "2i", 0.0985, 0.318, 0.8075], ["V", "2i", 0.2219, 0.7276, 0.4567], ["O", "2i", 0.0152, 0.9058, 0.7995], ["O", "2i", 0.0188, 0.4627, 0.6963], ["O", "2i", 0.0308, 0.2704, 0.4989], ["O", "2i", 0.103, 0.7355, 0.0642], ["O", "2i", 0.1746, 0.392, 0.9158], ["O", "2i", 0.196, 0.9056, 0.406], ["O", "2i", 0.2663, 0.2736, 0.1684], ["O", "2i", 0.2684, 0.1552, 0.7519], ["O", "2i", 0.3238, 0.6841, 0.5974], ["O", "2i", 0.3607, 0.6311, 0.3242], ["O", "2i", 0.3619, 0.9199, 0.0095], ["O", "2i", 0.443, 0.5797, 0.8663], ["O", "2i", 0.4503, 0.1078, 0.3851]], "relaxed_in": "r²SCAN+U (U = 1 eV on V)", "starting_structure": "a calculated one from the Materials Project"}, "ground_state": {"method": "r²SCAN+U", "program": "dft", "energy_above_hull_meV_per_atom": 0, "band_gap_eV": 0.0, "magnetic_order": "ferromagnetic", "kind_of_order_is_decided_in_this_method": false}, "notes_on_the_results": {"notes": ["Both edges belong to the majority spin.", "The remaining notes are on the crystal's structure and ground state.", "The magnetic order is undecided, since the lowest states are too close to rank with confidence.", "The ground state's Fermi level lies less than 0.1 eV above a gap of about 2.6 eV, with 1 electron between them for every 41 atoms, and less than 0.1 eV below a gap of about 0.7 eV, with 1 hole between them for every 41 atoms. A functional without exact exchange, or a high symmetry, can spread out a carrier that the real crystal traps.", "The crystal comes out as a metal with its U, which suits insulators: a U favours moments, and an order of charges or orbitals that would open a gap can be missed."]}, "run_times": {"this_property": ["HSE06 single point with band energies, 2 runs (41 atoms, 18 k-points, spin-polarised): 1.9 min (bands at 4 k-points) and 2.5 min (bands at 14 k-points) on 32 vCPUs (AMD EPYC).", "PBEsol+U single point, 2 runs (41 atoms, 4 k-points, spin-polarised): 18 to 19 s each on 4 vCPUs (AMD EPYC).", "PBEsol+U search for the lowest filling of the orbitals (41 atoms, 4 k-points, spin-polarised, light settings): 5.5 min on 4 vCPUs (AMD EPYC).", "HSE06 single point with band energies (41 atoms, 18 k-points, bands at 4 k-points, spin-polarised): 29 min on 32 vCPUs (AMD EPYC).", "Together these used 18 vCPU-hours."]}}